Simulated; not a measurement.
{"formula": "Mg2Ni4C", "space_group": "I4_1/amd", "property": "Bader charges", "method": {"name": "r²SCAN, with Bader's analysis of the density", "program": "our DFT code", "known_error": "In our tests on over 100 crystals, our DFT code's and VASP's mean charges of an element differed by 0.01 e in the median, and by about 0.3 e at most, in perchlorates, where our DFT code's match a calculation with all the electrons."}, "notes": ["Sites are numbered by element in the order of the structure's list, and are given only where an element's atoms differ by 0.05 e or more.", "A Bader charge is not an oxidation state: in a salt it's usually smaller, and in an alloy it also counts how the atoms share the space.", "Our own script averages the atoms' charges, and gives any maximum of the density on a bond between two like atoms of a non-metal or metalloid to those atoms.", "Electrons between the atoms, as in an electride, count as an atom's unless the density has a maximum there."], "values": {"mean_charges_e": {"Mg": 1.57, "Ni": -0.52, "C": -1.07}, "charges_of_unlike_sites_e": {"Ni1": -0.22, "Ni2": -0.81}, "mean_basin_volumes_Å3": {"Mg": 5.4, "Ni": 15.5, "C": 8.2}}, "structure": {"origin_choice": 2, "cell": {"a": 3.8, "c": 22.467}, "sites": [["Mg", "8e", 0, 0.25, 0.2952], ["Ni", "8e", 0, 0.25, 0.1229], ["Ni", "8e", 0, 0.25, 0.7919], ["C", "4a", 0, 0.75, 0.125]], "relaxed_in": "r²SCAN", "starting_structure": "a calculated one, made by putting other elements into a structure from the Materials Project or the Crystallography Open Database and relaxing it with the learned potential PET-OMat"}, "ground_state": {"method": "r²SCAN", "program": "our DFT code", "energy_above_hull_meV_per_atom": 40, "magnetic_order": "none"}, "run_times": {"this_property": ["Our DFT code, r²SCAN single point with Bader charges (14 atoms, 675 k-points): 70 s on 4 vCPUs (AMD EPYC)."]}}